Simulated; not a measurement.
{"title": "The residual resistivity of amorphous Ir35Al65", "composition, at.%": {"Ir": 35.0, "Al": 65.0}, "series": ["The residual resistivity of amorphous Ir–Al"], "method": "The Kubo–Greenwood formula, summed by our own script on the levels and velocities of plane-wave PAW DFT in VASP 6.6.1, in r²SCAN, PBEsol and LDA, all on structures that PBEsol relaxed at 400 eV on 2×2×2 k-points. Each method has one self-consistent run on each cell, on 8 other inequivalent k-points, at 400 eV, with a Gaussian smearing of 0.1 eV and the PBE PAW datasets Al and Ir. The runs have no spin, and no moments were tried. A periodic cell conducts perfectly by itself, so each one's conductivity, as a mean over directions, was summed with an added scattering rate η of 0.1 to 0.5 eV (a Lorentzian's half width), and fitted to 1/(ρ + aη) + cη. The result is the cells' mean ρ, and the extrapolation is our own. The atoms are at rest, so it leaves out phonons, as well as grain boundaries, surfaces, spin–orbit coupling and localisation beyond the cell.", "structures found by": "Three glasses of 140 atoms in a cube were quenched on the learned potential PET-MAD-XS, which has no spin, with every mass set to 40 u. Each random packing was held at 4200 K for 4 ps, cooled to 1260 K at a fixed volume, in 20 ps, and then further at zero pressure. The learned potential PET-MAD relaxed its atoms, and PBEsol then relaxed those and its volume. That is a far faster quench than any real one, and a deposited film may be less dense, differently ordered, partly crystalline or of several phases.", "our tests": "We haven't tested the size of the glass's cell, or the speed of its quench.", "lab check": "This method missed its lab check on glasses. r²SCAN (or PBEsol, for one with moments) was off by a factor of 1.5 on average, where our limit for passing is 1.35, against the measured resistivities of 14 amorphous alloys of transition metals with Si, Al or N. It was too low for 12 of them, and sevenfold too low for the richest in Si. It also put two of Ti with Si in the wrong order, among three pairs that differ only in composition. All were of two elements, only one had N, and none had Cu, Ru, Rh, Ir, B, C, O or two transition metals.", "results": {"r²SCAN": {"the residual resistivity, in µΩ·cm": 239, "the same from each cell alone, µΩ·cm": [235, 246, 235], "the same from η of 0.2 to 0.6 eV, µΩ·cm": 242, "states at the Fermi level, per eV and atom": 0.29}, "PBEsol": {"the residual resistivity, in µΩ·cm": 226, "the same from each cell alone, µΩ·cm": [225, 232, 221], "the same from η of 0.2 to 0.6 eV, µΩ·cm": 230, "states at the Fermi level, per eV and atom": 0.32}, "LDA": {"the residual resistivity, in µΩ·cm": 223, "the same from each cell alone, µΩ·cm": [221, 230, 219], "the same from η of 0.2 to 0.6 eV, µΩ·cm": 228, "states at the Fermi level, per eV and atom": 0.32}}, "the methods' range, as % of their mean": 7, "each element's rough share of the states at the Fermi level within the atoms' spheres, in r²SCAN, %": {"Ir": 82, "Al": 18}, "the relaxed cells, in PBEsol": {"density, g/cm³": 9.3, "shortest and typical distance from an atom of the first element to the nearest of the second, Å": {"Ir–Ir": [2.7, 2.93], "Ir–Al": [2.34, 2.46], "Al–Al": [2.51, 2.68]}}, "the first cell": {"vectors, Å": [[12.829, 0.0, 0.0], [0.0, 12.829, 0.0], [0.0, 0.0, 12.829]], "atoms, Å": [["Al", 1.59, 9.35, 2.66], ["Al", 8.85, 3.02, 9.83], ["Al", 8.84, 2.05, 7.36], ["Al", 8.11, 9.35, 11.64], ["Al", 12.16, 2.25, 11.08], ["Al", 11.18, 8.48, 1.36], ["Al", 12.83, 8.46, 10.81], ["Al", 1.54, 4.56, 8.53], ["Al", 4.42, 8.37, 10.45], ["Al", 1.1, 0.84, 12.55], ["Al", 6.72, 0.51, 2.55], ["Al", 11.66, 1.57, 6.69], ["Al", 8.25, 4.81, 1.02], ["Al", 9.82, 12.52, 8.42], ["Al", 7.87, 7.24, 7.28], ["Al", 9.89, 9.86, 3.25], ["Al", 11.15, 5.64, 1.59], ["Al", 3.4, 2.02, 12.73], ["Al", 11.25, 4.22, 8.33], ["Al", 6.02, 10.66, 10.16], ["Al", 12.56, 1.54, 1.93], ["Al", 2.37, 9.23, 11.62], ["Al", 7.2, 12.2, 12.5], ["Al", 6.19, 10.25, 1.34], ["Al", 9.79, 11.27, 0.12], ["Al", 12.27, 11.27, 11.77], ["Al", 0.66, 4.73, 11.48], ["Al", 4.37, 12.76, 4.02], ["Al", 10.4, 6.38, 6.59], ["Al", 4.86, 4.65, 4.52], ["Al", 7.13, 4.8, 8.57], ["Al", 10.8, 10.31, 9.28], ["Al", 9.34, 6.95, 12.55], ["Al", 11.05, 10.5, 6.24], ["Al", 2.36, 0.03, 8.26], ["Al", 7.15, 0.44, 10.0], ["Al", 10.41, 7.75, 9.81], ["Al", 3.64, 10.13, 8.31], ["Al", 3.24, 7.01, 4.76], ["Al", 4.5, 12.63, 0.98], ["Al", 3.99, 6.91, 8.15], ["Al", 0.71, 6.22, 4.37], ["Al", 4.55, 4.22, 8.31], ["Al", 5.93, 5.51, 12.66], ["Al", 3.86, 2.33, 2.67], ["Al", 9.81, 0.66, 10.98], ["Al", 12.28, 12.4, 5.09], ["Al", 1.45, 1.85, 3.79], ["Al", 10.35, 3.07, 2.46], ["Al", 7.43, 7.06, 10.16], ["Al", 0.74, 10.7, 9.29], ["Al", 1.2, 10.62, 6.58], ["Al", 1.79, 11.87, 4.0], ["Al", 10.75, 5.14, 10.98], ["Al", 12.37, 8.09, 7.81], ["Al", 9.85, 3.09, 12.55], ["Al", 8.06, 9.93, 8.47], ["Al", 1.4, 7.13, 0.5], ["Al", 5.95, 2.54, 0.73], ["Al", 6.6, 7.42, 1.61], ["Al", 11.57, 8.2, 4.72], ["Al", 1.7, 3.7, 1.28], ["Al", 8.36, 10.48, 5.79], ["Al", 5.22, 0.95, 6.69], ["Al", 4.09, 8.67, 1.01], ["Al", 6.16, 3.39, 10.75], ["Al", 3.46, 9.8, 4.8], ["Al", 6.52, 3.45, 6.22], ["Al", 2.27, 11.1, 0.57], ["Al", 8.46, 4.61, 3.94], ["Al", 5.71, 8.5, 5.89], ["Al", 3.46, 2.58, 5.42], ["Al", 3.14, 12.22, 10.82], ["Al", 9.05, 0.86, 1.16], ["Al", 1.77, 7.21, 6.96], ["Al", 8.91, 2.13, 4.62], ["Al", 11.01, 3.93, 5.5], ["Al", 4.08, 1.87, 9.78], ["Al", 6.87, 6.62, 4.51], ["Al", 3.52, 4.38, 11.47], ["Al", 0.56, 1.88, 8.61], ["Al", 2.29, 6.59, 10.4], ["Al", 3.79, 6.24, 2.26], ["Al", 5.77, 10.87, 7.03], ["Al", 1.04, 3.49, 5.92], ["Al", 12.7, 11.7, 1.64], ["Al", 7.27, 0.02, 5.15], ["Al", 12.68, 4.05, 3.2], ["Al", 10.34, 12.45, 3.34], ["Al", 9.11, 6.98, 2.73], ["Al", 7.42, 9.19, 3.49], ["Ir", 1.86, 2.65, 10.77], ["Ir", 4.99, 8.2, 3.42], ["Ir", 11.0, 5.89, 4.03], ["Ir", 5.87, 8.62, 8.39], ["Ir", 3.82, 10.73, 2.48], ["Ir", 2.81, 2.53, 7.81], ["Ir", 6.46, 2.31, 8.47], ["Ir", 1.22, 8.61, 5.02], ["Ir", 4.5, 10.57, 12.21], ["Ir", 8.68, 11.32, 10.42], ["Ir", 4.83, 12.48, 8.83], ["Ir", 9.34, 5.83, 8.87], ["Ir", 5.8, 5.9, 6.65], ["Ir", 6.15, 8.06, 12.17], ["Ir", 1.83, 8.58, 9.07], ["Ir", 8.99, 8.03, 4.99], ["Ir", 12.12, 3.65, 0.49], ["Ir", 6.36, 5.2, 2.56], ["Ir", 12.26, 10.39, 3.68], ["Ir", 10.64, 9.27, 11.72], ["Ir", 12.23, 12.11, 7.75], ["Ir", 5.95, 10.79, 4.54], ["Ir", 11.63, 1.86, 4.25], ["Ir", 11.37, 0.55, 0.06], ["Ir", 10.0, 8.68, 7.46], ["Ir", 5.77, 2.04, 4.34], ["Ir", 8.21, 4.89, 11.37], ["Ir", 2.21, 0.44, 1.88], ["Ir", 8.65, 8.85, 1.2], ["Ir", 8.74, 4.44, 6.39], ["Ir", 0.7, 0.04, 10.3], ["Ir", 7.93, 2.75, 2.34], ["Ir", 11.96, 6.75, 12.43], ["Ir", 12.72, 5.53, 6.72], ["Ir", 2.38, 4.39, 3.65], ["Ir", 12.7, 6.18, 9.57], ["Ir", 5.2, 5.83, 10.16], ["Ir", 10.92, 1.83, 8.99], ["Ir", 3.6, 6.72, 12.46], ["Ir", 4.14, 4.15, 1.05], ["Ir", 1.27, 0.92, 6.02], ["Ir", 5.22, 0.7, 11.65], ["Ir", 7.82, 1.95, 12.0], ["Ir", 3.44, 11.81, 6.25], ["Ir", 3.02, 5.15, 6.46], ["Ir", 9.75, 0.05, 5.82], ["Ir", 8.26, 11.51, 2.08], ["Ir", 7.49, 12.48, 7.61], ["Ir", 0.4, 9.43, 0.42]]}, "run_times": ["melting and quenching, on the learned potential PET-MAD-XS, 3 runs (140 atoms): 1,073 to 1,134 s each on 4 vCPUs (AMD EPYC).", "relaxations with the learned potential PET-MAD, and not DFT, 3 runs (140 atoms): 21 to 36 s each on 4 vCPUs (AMD EPYC, Intel Xeon).", "PBEsol relaxation, in VASP, 4 runs (140 atoms): 170 to 996 s each on 32 vCPUs (AMD EPYC, Intel Xeon).", "r²SCAN single point with optical matrix elements, in VASP, 3 runs (140 atoms): 882 to 1,060 s each on 32 vCPUs (AMD EPYC, Intel Xeon).", "PBEsol single point with optical matrix elements, in VASP, 3 runs (140 atoms): 396 to 569 s each on 32 vCPUs (AMD EPYC).", "LDA single point with optical matrix elements, in VASP, 3 runs (140 atoms): 636 to 751 s each on 32 vCPUs (AMD EPYC)."]}